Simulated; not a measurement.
{"formula": "Pr2Fe2O3S2", "space_group": "I4/mmm", "property": "band gap", "method": {"name": "HSE06, without phonons or spin–orbit coupling", "program": "our DFT code", "known_error": "In our tests on 44 magnetic insulators of 3d metals, HSE06 missed the measured gap, mostly an edge of absorption, by 0.7 eV on average, and was usually too wide."}, "notes": ["Whether the gap is direct is judged in the zone of the magnetic cell, which is 4 times as large as the crystal's primitive cell and folds its bands.", "Real 4f levels can lie within the gap, and absorb light below it.", "Excitations within a partly filled d shell can absorb light far below this gap.", "The remaining notes are on the crystal's structure and ground state.", "Pr is calculated as trivalent, with its 4f electrons held in the core, so their moment and levels are left out. Its PAW file is pslibrary's, regenerated with an added f projector that was set by agreement with VASP.", "Pr's filled 4f level can really lie above the anions' bands, and narrow the gap greatly. Pr₂O₃'s measured optical gap is 3.9 eV (quoted by Boust et al., arXiv:2110.00400), while in our test HSE06 gave 5.3 with Pr's 4f shell frozen.", "r²SCAN can choose the wrong magnetic order, or give one to a crystal that really has none.", "r²SCAN puts the magnetic metals Cr, Fe and Co too low in energy beside many of their compounds, so this crystal's energy above the hull may be too high."], "values": {"band_gap_eV": 3.01, "gap_type": "indirect", "least_direct_gap_eV": 3.05}, "structure": {"cell": {"a": 4.009, "c": 17.925}, "sites": [["Pr", "4e", 0, 0, 0.1815], ["Fe", "4c", 0, 0.5, 0], ["O", "2a", 0, 0, 0], ["O", "4d", 0, 0.5, 0.25], ["S", "4e", 0, 0, 0.4069]], "relaxed_in": "r²SCAN", "starting_structure": "a calculated one from the Materials Project"}, "ground_state": {"method": "r²SCAN", "program": "our DFT code", "energy_above_hull_meV_per_atom": 55, "band_gap_eV": 0.61, "magnetic_order_without_4f_moments": "antiferromagnetic"}, "run_times": {"this_property": ["Our DFT code, HSE06 single point with band energies (36 atoms, 12 k-points, bands at 4 k-points, spin-polarised): 8.1 min on 32 vCPUs (AMD EPYC)."]}}